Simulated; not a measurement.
{"formula": "SiSe2", "space_group": "P2_1/c", "property": "point defect", "of": {"defect": "Br on Se's site", "site": ["Se", "4e", 0.281, 0.0347, 0.6219]}, "method": {"name": "DD-RSH-CAM supercell at one k-point, with the atoms held where r²SCAN+rVV10 left them after a search in PBEsol, and corrected for its size", "program": "VASP 6.6.1, with our DFT code for the band gap and the permittivities, and pydefect 0.10.1 for the correction", "known_error": "Seventeen donors' levels were 0.19 eV from measured ones on average, but the six deeper than 0.1 eV were 0.4 off and the worst 1.7."}, "notes": ["Only the nearest neighbours are listed, so longer bonds may be left out.", "The remaining notes are on the crystal's structure and ground state.", "A crystal with this formula and space group has been made, but this one began from another, predicted structure, and needn't have the same arrangement of atoms.", "The gap in r²SCAN+rVV10 is typically 20 to 30% too narrow, by our tests."], "values": {"host_band_gap_eV": 3.77, "stable_charges": [1, -1], "transition_levels": [{"charges": "+1/-1", "above_valence_band_eV": 2.47, "below_conduction_band_eV": 1.29}]}, "structure": {"cell": {"a": 6.877, "b": 16.45, "c": 11.982, "beta": 90.69}, "sites": [["Si", "4e", 0.1616, 0.1543, 0.2789], ["Si", "4e", 0.1658, 0.5034, 0.2927], ["Si", "4e", 0.3355, 0.1507, 0.7227], ["Si", "4e", 0.336, 0.693, 0.2247], ["Se", "4e", 0.0888, 0.6707, 0.0996], ["Se", "4e", 0.1617, 0.0274, 0.2011], ["Se", "4e", 0.161, 0.2467, 0.1384], ["Se", "4e", 0.2236, 0.1119, 0.8938], ["Se", "4e", 0.281, 0.0347, 0.6219], ["Se", "4e", 0.3324, 0.6092, 0.3757], ["Se", "4e", 0.3379, 0.676, 0.7879], ["Se", "4e", 0.4177, 0.171, 0.3986]], "relaxed_in": "r²SCAN+rVV10", "starting_structure": "a guess, made by putting other elements into another crystal's structure, and relaxing or resizing it with learned potentials"}, "ground_state": {"method": "r²SCAN+rVV10", "program": "our DFT code", "energy_above_hull_meV_per_atom": 0, "magnetic_order": "none"}, "notes_on_the_results": {"notes": ["Charges from +1 to −1 were calculated, in a supercell of 96 atoms whose images lie 13.7 Å apart. There, at one mean-value k-point, away from Γ, VASP relaxed 14 defect structures with PBEsol, and then, with r²SCAN+rVV10, the best at each charge that the defect held. A relaxation stops, often at its first step in the second functional, once it is predicted to gain under 4 meV more in the first or 8 meV in the second, and that gain is counted. One that runs out of steps may have up to 50 meV left. The size correction (after Kumagai and Oba) uses a static permittivity of 4.4 to 8.0 by axis. Of three sites it is on the one that is lowest at a charge of +1, by 0.21 and 0.39 eV in PBEsol. Its other charges were started only there, and on another site its levels may differ. Of the eight sites that Se has, only three were calculated.", "VASP then ran DD-RSH-CAM on three of the defect's structures and on the perfect cell, with the atoms held. Those are the states that were stable in r²SCAN or might become so, and the hybrid hasn't tested any other charge. The valence-band top is the perfect cell's highest level, moved by r²SCAN's step from its k-point to the true top, and the gap of 3.8 eV is DD-RSH-CAM's by our DFT code. DD-RSH-CAM's share of exact exchange falls from 100% at short range to 20% at long range, which is the inverse of the crystal's electronic permittivity, and is half way between at 0.4 Å.", "As the Fermi level rises through the gap, the defect's charge goes from +1 to −1. (+1/−1) lies 2.47 eV above the valence-band top and 1.29 eV below the conduction-band bottom. It takes more than one electron at once (negative U), and there the charge 0 lies 0.35 eV higher.", "Counting from the valence-band top, the study from r²SCAN+rVV10's energies, in HSE06's gap of 3.1 eV, has (+1/−1) at 1.86 eV. That puts (+1/−1) 1.23 eV below HSE06's conduction-band bottom.", "At a charge of +1, it has 1 Si at 2.27 Å, where Se had 2 Si at 2.29 Å (of which 1 Si is now 3.01 Å away), and one Si atom has moved 0.8 Å away from the defect's site. At a charge of −1, it has 1 Si at 2.23 Å, where Se had 2 Si at 2.29 Å (of which 1 Si is now 4.12 Å away), and one Si atom has moved 1.7 Å away from the defect's site."]}, "run_times": {"this_property": ["Our DFT code, r²SCAN DFPT permittivity and Born charges with their ground state (48 atoms, 12 k-points, 24-point k-mesh for the density and further k-points of its own for the field's response): 9.1 min on 16 vCPUs (Intel Xeon).", "Our DFT code, RPA@r²SCAN dielectric matrix at one q-point with its ground state (48 atoms, 2 k-points, 5,654 empty bands, 100 eV screening cutoff): 27 min on 16 vCPUs (Intel Xeon).", "Our DFT code, DD-RSH-CAM single point (48 atoms, 4 k-points): 9.2 min on 32 vCPUs (Intel Xeon).", "Our DFT code, DD-RSH-CAM's screened stand-in single point with band energies (48 atoms, 4 k-points, bands at 1 k-point): 7.9 min on 32 vCPUs (Intel Xeon).", "Our DFT code, r²SCAN single point, 2 runs (48 atoms): 16 s (8 k-points) and 29 s (36 k-points) on 16 vCPUs (AMD EPYC).", "Our DFT code, r²SCAN single point with band energies, 3 runs (48 atoms): from 18 s (20 k-points, bands at 4 k-points) to 36 s (8 k-points, bands at 28 k-points) on 16 vCPUs (AMD EPYC), summing to 75 s.", "Our DFT code, HSE06 single point with band energies (48 atoms, 4 k-points, bands at 1 k-point): 6.7 min on 32 vCPUs (Intel Xeon).", "Our DFT code, r²SCAN DFPT Γ-point phonons, permittivity and Born charges with their ground state (48 atoms, 12 k-points, 24-point k-mesh for the density and further k-points of its own for the field's response): 7.5 min on 16 vCPUs (AMD EPYC).", "pydefect, finite-size charge corrections, 15 runs: 2 to 5 s each on 4 vCPUs, summing to 41 s.", "Its runs, timed or not, include those on the perfect crystal, and the semilocal search for the defect's structures."]}}